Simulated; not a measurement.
{"series": "Guests making the same hops into vacancies of amorphous Ru₈₀P₂₀, in which only the guest changes", "guest": "Mo", "host": "amorphous Ru₈₀P₂₀", "what": "One Mo atom on a site of Ru, hopping into a vacancy of that site's element beside it. A real glass needn't diffuse by vacancies, which can close up, above all when it's warm.", "method": "Plane-wave PAW DFT in our DFT code, in neutral cells at the host's own lattice, with a Gaussian smearing of 0.1 eV and no vibrational terms. r²SCAN relaxed the atoms to about 0.025 eV/Å, and ran climbing-image elastic bands to 0.06, at the one k-point (¼, ¼, ¼) and without the program's default test that a top has only one unstable direction. Its energies are single points with a search for lower electronic states, on a shifted 2×2×2 mesh, with a smooth cutoff centred on 510 eV, and are extrapolated to no smearing. PBEsol and RPBE have the same structures, scaled to the host's volume in that functional, with no relaxation or search of their own, so a very low barrier can come out negative. They start from r²SCAN's state, or for a foreign guest from V to Ni afresh, with a moment on it.", "search": "The learned potential PET-MAD-S 1.6 tried 96 random vacancies, each with up to three of its nearest like atoms. 89 stayed open at both ends of a hop with a barrier, and each took its easiest such hop. r²SCAN ran 12 of them for the host's own atom, and these are among those that it confirmed. So they aren't a fair sample of all its sites, and probably favour that atom over a guest. A guest starts from that atom's band. The potential also relaxed three bowed paths for it, and r²SCAN ran the lowest that went another way, if that was about as low. Other neighbours' hops, and the vacancy's way back round the guest, weren't tried.", "definitions": "The substitution energy is that of exchanging a host atom for the guest, with both elements as reservoirs. It and the binding count from any lower state to which the host relaxed once its atom was put back (host_settled_by_eV). A vacancy's formation energy is against its own element too. The binding is positive where the guest makes the vacancy cheaper to form. The barrier is the path's top over its start. The activation over the host's own atom is the guest's barrier, less that atom's on the same hop and less the binding. An element's reference is its crystal, relaxed in each functional: body-centred cubic Mo; hexagonal close-packed Ru. A rate is (kT/h) exp(−barrier/kT), with that prefactor assumed, for a guest that is already at the start. It ignores the hop back, and so is no rate of diffusion. Neighbours lie within 0.45 Å of the sum of the two covalent radii. Charges and volumes are Bader's, and are null where the program warned of unstable basins at or beside the guest, and for Be, whose charges proved erratic. Moments are Hirshfeld's, and in a host that is otherwise no magnet a small one on the cell alone may be an artefact. atoms_near lists those within 3.6 Å of the guest, by their x, y and z from it in Å. band is at the one k-point, and gives each image's distance of the guest from its start in Å, and its energy in eV. Of the other bands, an unfinished one was usually stopped as too high, so its top is no saddle, and one to no well ends under 0.05 eV below its top. band's_warnings are the program's own codes. estimated_change_at_a_relaxed_volume_eV comes from the pressures and the bulk modulus, and isn't included in any value.", "lab_check": "This missed its check. In 16 cases in Pd–Cu–Si and Fe–Ni–B glasses, changes between guests in the main method's mean activation over the host's own atom were set against those in measured activation energies of diffusion (as tabulated by Faupel et al., Rev. Mod. Phys., 2003). They were off by a mean of 0.92 eV, or 105% of their measured size, and 20 of the 45 over 0.3 eV had the right sign. No barrier, binding, substitution energy or vacancy's energy was checked by itself.", "known_errors": "Sites differ, and one guest's barriers in one host scatter by a median 60% of their mean. A missed path leaves a barrier too high. Twice as many bowed paths from another seed moved 48 barriers by a mean of 0.000 eV (0.0% of their mean size). Going from the one k-point to the mesh moved 1309 barriers of voids and vacancies by a mean of 0.05 eV (5% of their mean size), and a 3×3×3 mesh then moved 16 voids' barriers by a mean of 0.02 eV (1% of their mean size). VASP's r²SCAN, on the same structures, differed from 23 barriers by a mean of 0.005 eV (0.5% of their mean size). The test of a top's order left 13 voids' barriers unchanged, 12 of them in metallic glasses. Three more, in trial cells of nitrides, gave no comparison, as the repeat found a lower start. No larger cell was tried.", "the_host": {"cells": "3 periodic cells with no surface, chosen from four or five for a low energy and no strong Bragg peak, though so small a cell can be partly ordered or demixed. Learned potentials quenched them from the melt (NEP89, under 1 GPa, at about 2 and 40 K/ps). The learned PET-MAD-S 1.6 annealed each briefly and kept whichever of 500 or more local disturbances, swaps of unlike atoms among them, lowered it, and r²SCAN relaxed it to about zero stress. Such a glass can still settle further, and a deposited film can be more porous, less pure or crystalline.", "atoms_in_a_cell": {"P": 20, "Ru": 80}, "in_r²SCAN_without_spin": {"density_g_cm3": 10.66, "one_cell's_rough_bulk_modulus_GPa": 290, "states_at_the_Fermi_level_per_eV_and_atom": 0.82, "mean_Bader_charges_e": {"P": -0.18, "Ru": 0.04}}}, "over_the_hops": {"on_Ru_sites": {"substitution_energy_eV": {"count": 4, "mean": {"r²SCAN": -0.45, "PBEsol": -0.48, "RPBE": -0.43}, "r²SCAN's_range": [-0.58, -0.24], "r²SCAN's_standard_error": 0.08, "methods'_agreement_beyond_0.05_eV": {"on_each_member's_sign": {"agree": 4, "disagree": 0}, "on_each_pair's_order": {"agree": 4, "disagree": 0, "too_close_to_tell": 2}}}, "binding_to_the_vacancy_eV": {"count": 4, "mean": {"r²SCAN": 0.08, "PBEsol": 0.09, "RPBE": 0.05}, "r²SCAN's_range": [-0.19, 0.3], "r²SCAN's_standard_error": 0.11, "methods'_agreement_beyond_0.05_eV": {"on_each_member's_sign": {"agree": 3, "disagree": 0, "too_close_to_tell": 1}, "on_each_pair's_order": {"agree": 5, "disagree": 0, "too_close_to_tell": 1}}}, "barrier_eV": {"count": 4, "mean": {"r²SCAN": 0.68, "PBEsol": 0.61, "RPBE": 0.61}, "r²SCAN's_range": [0.54, 0.85], "r²SCAN's_standard_error": 0.08, "methods'_agreement_beyond_0.05_eV": {"on_each_member's_sign": {"agree": 4, "disagree": 0}, "on_each_pair's_order": {"agree": 4, "disagree": 1, "too_close_to_tell": 1}}}, "activation_over_the_host's_own_atom_eV": {"count": 4, "mean": {"r²SCAN": -0.37, "PBEsol": -0.44, "RPBE": -0.35}, "r²SCAN's_range": [0.07], "r²SCAN's_standard_error": 0.19, "methods'_agreement_beyond_0.05_eV": {"on_each_member's_sign": {"agree": 3, "disagree": 0, "too_close_to_tell": 1}, "on_each_pair's_order": {"agree": 5, "disagree": 0, "too_close_to_tell": 1}}}}}, "hops": [{"hop": 1, "cell": 1, "between_sites_of": "Ru", "barrier_eV": {"r²SCAN": 0.77, "PBEsol": 0.83, "RPBE": 0.73}, "end_over_start_eV": {"r²SCAN": 0.17, "PBEsol": 0.11, "RPBE": 0.1}, "substitution_energy_eV": {"r²SCAN": -0.58, "PBEsol": -0.61, "RPBE": -0.55}, "binding_to_the_vacancy_eV": {"r²SCAN": -0.02, "PBEsol": -0.03, "RPBE": -0.04}, "activation_over_the_host's_own_atom_eV": {"PBEsol": -0.92, "RPBE": -0.8}, "barrier_of_the_host's_own_atom_eV": {"PBEsol": 1.78, "RPBE": 1.57}, "vacancy's_formation_energy_with_no_guest_eV": {"r²SCAN": 1.56, "PBEsol": 1.79, "RPBE": 1.5}, "log10_of_the_hop's_rate_per_s": {"100 °C": {"r²SCAN": 2.5, "PBEsol": 1.7, "RPBE": 3.0, "spread": 1.3}, "400 °C": {"r²SCAN": 7.4, "PBEsol": 6.9, "RPBE": 7.7, "spread": 0.8}}, "in_r²SCAN": {"with_no_vacancy": {"distance_from_the_site_Å": 0.2, "neighbours": {"P": {"count": 1, "shortest_Å": 2.54, "mean_Å": 2.54}, "Ru": {"count": 11, "shortest_Å": 2.59, "mean_Å": 2.76}}, "charge_e": 0.89, "volume_Å³": 12.8, "moment_μB": 0.0}, "at_the_start": {"neighbours": {"P": {"count": 1, "shortest_Å": 2.56, "mean_Å": 2.56}, "Ru": {"count": 10, "shortest_Å": 2.54, "mean_Å": 2.76}}, "charge_e": 0.89, "volume_Å³": 13.6, "moment_μB": 0.0, "atoms_near": "Ru -1.77 1.63 0.80; Ru 1.47 0.35 2.07; P 0.78 -1.61 -1.83; Ru -0.55 -2.42 0.73; Ru -0.86 1.84 -1.61; Ru 1.94 -1.84 0.22; Ru -2.61 -0.92 0.03; Ru -1.27 -0.62 -2.44; Ru -1.20 -0.26 2.56; Ru 2.94 0.72 -0.23; Ru 1.47 1.66 -2.22; P -0.04 2.02 2.48"}, "at_the_top": {"neighbours": {"P": {"count": 1, "shortest_Å": 2.82, "mean_Å": 2.82}, "Ru": {"count": 10, "shortest_Å": 2.44, "mean_Å": 2.88}}, "charge_e": 0.91, "volume_Å³": 14.1, "moment_μB": 0.0, "atoms_near": "Ru 0.80 0.50 -2.25; Ru -2.41 0.15 0.90; Ru 0.17 -0.99 2.38; Ru -1.76 0.93 -1.70; Ru 2.45 -0.64 0.69; P -0.20 -2.38 -1.51; Ru 2.11 1.99 -0.06; Ru 0.88 -2.72 0.50; P -1.01 0.85 2.88; P 0.35 3.21 0.70; Ru 1.75 1.27 2.51; Ru 2.11 -1.76 -1.96; Ru -1.93 2.82 0.27; Ru -2.31 -1.58 -2.05; Ru 0.15 3.11 -1.73"}, "moving_most_across_the_top": "the guest", "at_the_end": {"neighbours": {"P": {"count": 2, "shortest_Å": 2.49, "mean_Å": 2.54}, "Ru": {"count": 10, "shortest_Å": 2.55, "mean_Å": 2.77}}, "charge_e": 0.87, "volume_Å³": 13.5, "moment_μB": 0.0}, "jump_Å": 2.34, "neighbours_left_behind": 6, "other_atoms_that_moved_over_1_Å": [], "band": [[0.0, 0.0], [0.3, 0.12], [0.7, 0.28], [1.6, 0.75], [2.4, -0.25], [2.4, -0.03], [2.4, 0.01], [2.4, -0.01], [2.3, 0.2]], "band_ended_unconverged_with_forces_eV_Å": {"at_its_top": 0.019, "largest": 0.041}, "moved_with_spin": false, "rise_in_the_cell's_pressure_from_start_to_top_GPa": 0.45, "estimated_change_at_a_relaxed_volume_eV": {"barrier": 0.01}}}, {"hop": 2, "cell": 1, "between_sites_of": "Ru", "barrier_eV": {"r²SCAN": 0.55, "PBEsol": 0.39, "RPBE": 0.43}, "end_over_start_eV": {"r²SCAN": 0.02, "PBEsol": -0.08, "RPBE": -0.04}, "substitution_energy_eV": {"r²SCAN": -0.53, "PBEsol": -0.55, "RPBE": -0.5}, "binding_to_the_vacancy_eV": {"r²SCAN": 0.3, "PBEsol": 0.26, "RPBE": 0.23}, "activation_over_the_host's_own_atom_eV": {"r²SCAN": -0.32, "PBEsol": -0.37, "RPBE": -0.29}, "barrier_of_the_host's_own_atom_eV": {"r²SCAN": 0.57, "PBEsol": 0.5, "RPBE": 0.5}, "vacancy's_formation_energy_with_no_guest_eV": {"r²SCAN": 1.53, "PBEsol": 1.74, "RPBE": 1.46}, "log10_of_the_hop's_rate_per_s": {"100 °C": {"r²SCAN": 5.5, "PBEsol": 7.7, "RPBE": 7.0, "spread": 2.2}, "400 °C": {"r²SCAN": 9.0, "PBEsol": 10.2, "RPBE": 9.9, "spread": 1.2}}, "in_r²SCAN": {"with_no_vacancy": {"distance_from_the_site_Å": 0.1, "neighbours": {"Ru": {"count": 11, "shortest_Å": 2.54, "mean_Å": 2.72}}, "volume_Å³": 13.0, "moment_μB": 0.0}, "at_the_start": {"neighbours": {"Ru": {"count": 10, "shortest_Å": 2.54, "mean_Å": 2.76}}, "volume_Å³": 14.8, "moment_μB": 0.0, "cell's_moment_μB": 0.6, "atoms_near": "Ru -1.84 1.72 -0.31; Ru -0.98 -0.22 2.43; Ru 0.16 1.59 -2.12; Ru -1.71 -0.23 -2.03; Ru -0.56 -2.49 -0.77; Ru 0.75 -1.98 1.68; Ru 1.64 0.44 2.19; Ru -0.33 2.26 1.68; Ru -2.92 -0.54 0.47; Ru 1.78 2.51 -0.20; P 1.54 -0.18 -2.75"}, "at_the_top": {"neighbours": {"P": {"count": 1, "shortest_Å": 2.6, "mean_Å": 2.6}, "Ru": {"count": 10, "shortest_Å": 2.55, "mean_Å": 2.92}}, "charge_e": 0.91, "volume_Å³": 15.2, "moment_μB": 0.0, "atoms_near": "Ru -0.49 -1.62 1.91; P 0.26 0.10 -2.59; Ru 0.43 0.78 2.51; Ru -1.10 1.79 -1.69; Ru 0.53 2.70 0.19; Ru 0.53 -1.99 -1.87; Ru -1.74 -2.27 -0.40; Ru 2.34 -0.79 1.74; P 0.34 -3.20 0.23; Ru 1.72 1.85 -2.05; Ru -2.90 -0.07 -1.50; Ru -2.86 1.73 0.32; Ru -2.21 0.08 2.74; Ru 2.54 -2.48 -0.27"}, "moving_most_across_the_top": "the guest", "at_the_end": {"neighbours": {"P": {"count": 1, "shortest_Å": 2.57, "mean_Å": 2.57}, "Ru": {"count": 11, "shortest_Å": 2.58, "mean_Å": 2.88}}, "charge_e": 0.91, "volume_Å³": 14.7, "moment_μB": 0.0}, "jump_Å": 2.29, "neighbours_left_behind": 6, "other_atoms_that_moved_over_1_Å": [], "band": [[0.0, 0.0], [0.3, 0.2], [0.9, 0.48], [1.3, 0.49], [1.8, 0.31], [2.2, 0.0], [2.3, -0.04]], "moved_with_spin": false, "rise_in_the_cell's_pressure_from_start_to_top_GPa": -0.91, "estimated_change_at_a_relaxed_volume_eV": {"barrier": -0.02}}}, {"hop": 3, "cell": 2, "between_sites_of": "Ru", "barrier_eV": {"r²SCAN": 0.54, "PBEsol": 0.48, "RPBE": 0.49}, "end_over_start_eV": {"r²SCAN": -0.08, "PBEsol": 0.0, "RPBE": -0.07}, "substitution_energy_eV": {"r²SCAN": -0.46, "PBEsol": -0.53, "RPBE": -0.45}, "binding_to_the_vacancy_eV": {"r²SCAN": -0.19, "PBEsol": -0.15, "RPBE": -0.18}, "activation_over_the_host's_own_atom_eV": {"r²SCAN": 0.07, "PBEsol": -0.02, "RPBE": 0.05}, "barrier_of_the_host's_own_atom_eV": {"r²SCAN": 0.67, "PBEsol": 0.65, "RPBE": 0.62}, "vacancy's_formation_energy_with_no_guest_eV": {"r²SCAN": 1.16, "PBEsol": 1.36, "RPBE": 1.12}, "log10_of_the_hop's_rate_per_s": {"100 °C": {"r²SCAN": 5.6, "PBEsol": 6.4, "RPBE": 6.2, "spread": 0.8}, "400 °C": {"r²SCAN": 9.1, "PBEsol": 9.6, "RPBE": 9.5, "spread": 0.5}}, "in_r²SCAN": {"with_no_vacancy": {"distance_from_the_site_Å": 0.1, "neighbours": {"P": {"count": 2, "shortest_Å": 2.44, "mean_Å": 2.64}, "Ru": {"count": 12, "shortest_Å": 2.59, "mean_Å": 2.87}}, "charge_e": 0.89, "volume_Å³": 13.2, "moment_μB": 0.0}, "at_the_start": {"neighbours": {"P": {"count": 2, "shortest_Å": 2.41, "mean_Å": 2.64}, "Ru": {"count": 10, "shortest_Å": 2.6, "mean_Å": 2.88}}, "charge_e": 0.86, "volume_Å³": 14.3, "moment_μB": 0.0, "atoms_near": "P 0.87 2.24 0.20; Ru 2.56 0.10 0.43; Ru -0.17 -2.43 -1.01; Ru -1.61 -1.62 1.33; Ru -0.99 -0.34 -2.45; Ru -2.29 1.21 -0.74; Ru 1.20 -2.04 1.42; P -2.49 -1.18 -0.78; Ru -0.36 2.09 -2.17; Ru 0.97 1.53 2.50; Ru -1.17 2.74 1.17; Ru -0.58 -0.50 3.35; Ru -2.90 0.80 1.75; Ru 2.27 2.34 -1.50"}, "at_the_top": {"neighbours": {"P": {"count": 2, "shortest_Å": 2.42, "mean_Å": 2.5}, "Ru": {"count": 8, "shortest_Å": 2.44, "mean_Å": 2.76}}, "volume_Å³": 13.6, "moment_μB": 0.0, "atoms_near": "P -0.57 2.06 1.15; Ru 1.65 0.62 1.69; Ru -2.04 -0.07 -1.53; P -0.10 -1.42 -2.15; Ru -1.55 -2.09 0.26; Ru 0.51 0.99 -2.44; Ru 2.65 0.70 -0.80; Ru 0.22 -1.65 2.38; Ru 1.16 2.71 -0.19; Ru -1.36 2.45 -1.16; P 0.94 -2.95 0.53; Ru -3.18 1.47 0.35; Ru 1.90 -2.43 -1.71; Ru -2.58 -0.79 2.29"}, "moving_most_across_the_top": "the guest", "at_the_end": {"neighbours": {"P": {"count": 2, "shortest_Å": 2.38, "mean_Å": 2.43}, "Ru": {"count": 9, "shortest_Å": 2.47, "mean_Å": 2.82}}, "charge_e": 0.84, "volume_Å³": 13.4, "moment_μB": 0.0}, "jump_Å": 2.28, "neighbours_left_behind": 8, "other_atoms_that_moved_over_1_Å": [], "band": [[0.0, 0.0], [0.3, 0.09], [0.7, 0.17], [1.1, 0.39], [1.5, 0.49], [1.9, 0.33], [2.3, -0.01], [2.3, -0.01]], "moved_with_spin": false, "rise_in_the_cell's_pressure_from_start_to_top_GPa": -0.11, "estimated_change_at_a_relaxed_volume_eV": {"barrier": 0.0}}}, {"hop": 4, "cell": 3, "between_sites_of": "Ru", "barrier_eV": {"r²SCAN": 0.85, "PBEsol": 0.75, "RPBE": 0.8}, "end_over_start_eV": {"r²SCAN": -0.94, "PBEsol": -1.1, "RPBE": -0.91}, "substitution_energy_eV": {"r²SCAN": -0.24, "PBEsol": -0.24, "RPBE": -0.23}, "binding_to_the_vacancy_eV": {"r²SCAN": 0.22, "PBEsol": 0.28, "RPBE": 0.2}, "activation_over_the_host's_own_atom_eV": {"r²SCAN": -0.37, "PBEsol": -0.45, "RPBE": -0.37}, "barrier_of_the_host's_own_atom_eV": {"r²SCAN": 1.0, "PBEsol": 0.92, "RPBE": 0.97}, "vacancy's_formation_energy_with_no_guest_eV": {"r²SCAN": 1.51, "PBEsol": 1.84, "RPBE": 1.46}, "log10_of_the_hop's_rate_per_s": {"100 °C": {"r²SCAN": 1.4, "PBEsol": 2.8, "RPBE": 2.1, "spread": 1.4}, "400 °C": {"r²SCAN": 6.8, "PBEsol": 7.6, "RPBE": 7.2, "spread": 0.8}}, "in_r²SCAN": {"with_no_vacancy": {"distance_from_the_site_Å": 0.1, "neighbours": {"P": {"count": 1, "shortest_Å": 2.48, "mean_Å": 2.48}, "Ru": {"count": 13, "shortest_Å": 2.53, "mean_Å": 2.9}}, "volume_Å³": 12.8, "moment_μB": 0.0}, "at_the_start": {"neighbours": {"P": {"count": 2, "shortest_Å": 2.46, "mean_Å": 2.59}, "Ru": {"count": 10, "shortest_Å": 2.46, "mean_Å": 2.82}}, "charge_e": 0.93, "volume_Å³": 13.6, "moment_μB": 0.0, "atoms_near": "Ru -0.99 2.22 -0.39; P 1.59 -1.10 1.52; Ru -0.75 -0.61 2.35; Ru -0.65 -0.96 -2.26; Ru 1.28 -2.21 -0.84; P -2.31 0.38 -1.37; Ru 1.79 2.11 -0.21; Ru -2.72 0.39 0.82; Ru 0.52 1.41 -2.50; Ru 2.71 0.08 -1.46; Ru 1.72 1.21 2.37; Ru -1.14 2.02 2.21; Ru 0.33 -3.03 1.73"}, "at_the_top": {"neighbours": {"P": {"count": 2, "shortest_Å": 2.54, "mean_Å": 2.57}, "Ru": {"count": 7, "shortest_Å": 2.42, "mean_Å": 2.73}}, "charge_e": 0.95, "volume_Å³": 14.1, "moment_μB": 0.0, "atoms_near": "Ru -0.15 0.21 2.41; Ru -0.16 -0.26 -2.45; P 2.14 -0.13 1.36; P -1.87 1.14 -1.40; Ru 2.01 -1.35 -0.96; Ru -2.23 1.17 0.85; Ru -0.31 2.63 -0.33; Ru 1.06 -2.15 1.66; Ru 1.22 1.98 -2.46; Ru -1.56 -2.65 -1.64; Ru -2.45 -0.95 2.28; P 0.56 -2.46 -2.42; Ru -1.48 -3.07 0.97"}, "moving_most_across_the_top": "the guest", "at_the_end": {"neighbours": {"P": {"count": 2, "shortest_Å": 2.83, "mean_Å": 2.95}, "Ru": {"count": 10, "shortest_Å": 2.5, "mean_Å": 2.72}}, "charge_e": 0.96, "volume_Å³": 12.9, "moment_μB": 0.0}, "jump_Å": 2.18, "neighbours_left_behind": 6, "other_atoms_that_moved_over_1_Å": [], "band": [[0.0, 0.0], [0.0, 0.05], [0.1, 0.07], [0.4, 0.2], [0.5, 0.3], [1.0], [2.0, -0.73], [2.1, -1.01], [2.1, -0.98], [2.2, -1.02], [2.2, -1.04]], "moved_with_spin": false, "rise_in_the_cell's_pressure_from_start_to_top_GPa": -0.33, "estimated_change_at_a_relaxed_volume_eV": {"barrier": -0.01}}}], "run_times": ["r²SCAN relaxations and elastic bands in our DFT code, for a hop into a vacancy, 8 runs (99 atoms): 25 to 76 s each on one H200.", "searches for lower electronic states, and single points in r²SCAN, PBEsol and RPBE, in our DFT code, 14 runs (99 to 100 atoms): 32 to 132 s each on one H200.", "a search for paths on the learned potential PET-MAD-S 1.6, 4 runs (99 atoms): 266 to 814 s each on 4 vCPUs (AMD EPYC, Intel Xeon).", "r²SCAN relaxations in our DFT code, of a guest on the host's site, 4 runs (100 atoms): 148 to 256 s each on 8 vCPUs (AMD EPYC).", "r²SCAN relaxation of an element's crystal in our DFT code, 2 runs (1 to 2 atoms): 9 to 12 s each on 8 vCPUs (AMD EPYC).", "PBEsol relaxation of an element's crystal in our DFT code, 2 runs (1 to 2 atoms): 7 to 9 s each on 8 vCPUs (AMD EPYC).", "RPBE relaxation of an element's crystal in our DFT code, 2 runs (1 to 2 atoms): 6 to 8 s each on 8 vCPUs (AMD EPYC).", "searches for lower electronic states, and single points in r²SCAN, PBEsol and RPBE, in our DFT code (100 atoms): 36 s on one H100."]}